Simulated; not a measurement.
{"formula": "SrCaLa2Ni", "space_group": "P4/mmm", "property": "Bader charges", "method": {"name": "r²SCAN, with Bader's analysis of the density", "program": "our DFT code", "known_error": "In our tests on over 100 crystals, our DFT code's and VASP's mean charges of an element differed by 0.01 e in the median, and by about 0.3 e at most, in perchlorates, where our DFT code's match a calculation with all the electrons."}, "notes": ["A Bader charge is not an oxidation state: in a salt it's usually smaller, and in an alloy it also counts how the atoms share the space.", "Our own script averages the atoms' charges, and gives any maximum of the density on a bond between two like atoms of a non-metal or metalloid to those atoms.", "Electrons between the atoms, as in an electride, count as an atom's unless the density has a maximum there."], "structure": {"cell": {"a": 5.542, "c": 5.985}, "sites": [["Sr", "1a", 0, 0, 0], ["Ca", "1c", 0.5, 0.5, 0], ["La", "2e", 0, 0.5, 0.5], ["Ni", "1d", 0.5, 0.5, 0.5]], "relaxed_in": "r²SCAN", "starting_structure": "a calculated one from the Alexandria database"}, "values": {"mean_charges_e": {"Sr": 0.77, "Ca": 1.17, "La": 0.1, "Ni": -2.13}, "mean_basin_volumes_Å3": {"Sr": 32.9, "Ca": 19.9, "La": 46.7, "Ni": 37.5}}, "ground_state": {"method": "r²SCAN", "program": "our DFT code", "energy_above_hull_meV_per_atom": 78, "magnetic_order": "none"}, "run_times": {"this_property": ["Our DFT code, r²SCAN single point with Bader charges (5 atoms, 490 k-points): 26 s on 4 vCPUs (Intel Xeon)."]}}